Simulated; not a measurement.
{"formula": "MgPdAgGa", "space_group": "F-43m", "property": "orbital make-up of the electronic states", "method": {"name": "r²SCAN, with Löwdin's projections of the states", "program": "our DFT code", "known_error": "In our tests on 61 crystals, our DFT code and VASP agreed within 0.05 eV on a centre and 1 point on a share nine times in ten, but another choice of orbitals often changes a share by 10 to 60% of itself, and typically moves a centre by 0.1 eV, or by 0.3 for an early metal's d and 0.7 for a metal's p."}, "notes": ["Our DFT code projects the states on free atoms' orbitals, made orthogonal by Löwdin's method, and our own script averages over energy, so counts and shares are approximate.", "A shell's centre is the mean energy of the middle 80% of its filled states, over all its element's atoms, and its marks are the means around their 10% and 90% points. Its count includes its share of the bonds, so a formally empty shell has one too.", "Energies are from the Fermi level, and states are counted down to −12 eV, or −17 for Ga 4s and Ga 4p. A shell may have gaps between its marks, so its centre is a mean and needn't be a level. Weight in a distant band can pull a mark far out, and the centre too.", "Densities of states are of both spins, and are converged to about 5%, except beside narrow peaks and in dips. Those at the Fermi level are averaged over about 0.1 eV, so beside a steep edge they take in its tail.", "The rest of the states lies in shells that aren't named, such as most elements' outer s, or in no orbital, as between the atoms. Most metals' empty p shells aren't projected on, so their neighbours' counts and shares take in part of that weight."], "values": {"filled_shells": {"Pd 4d": {"electrons_per_atom": 9.5, "centre_eV": -3.28, "lower_mark_eV": -4.8, "upper_mark_eV": -2.0}, "Ag 4d": {"electrons_per_atom": 9.8, "centre_eV": -5.71, "lower_mark_eV": -6.4, "upper_mark_eV": -4.3}, "Ga 4s": {"electrons_per_atom": 1.4, "centre_eV": -6.97, "lower_mark_eV": -8.9, "upper_mark_eV": -1.7}, "Ga 4p": {"electrons_per_atom": 2.9, "centre_eV": -3.27, "lower_mark_eV": -6.4, "upper_mark_eV": -0.5}}, "states_at_the_fermi_level_per_eV_per_atom": 0.29, "mean_states_per_eV_per_atom_in_ranges_from_the_fermi_level": {"−1.5 to 0 eV": 0.37, "−0.3 to 0 eV": 0.3, "0 to 0.3 eV": 0.28, "0 to 1.5 eV": 0.23}, "shares_at_the_fermi_level_percent": {"Ga 4p": 46, "Pd 4d": 18, "Ga 4s": 8, "Ag 4d": 5, "the rest": 24}, "states_at_the_fermi_level_per_eV_per_atom_of_its_element": {"Pd 4d": 0.21, "Ag 4d": 0.054, "Ga 4s": 0.092, "Ga 4p": 0.54}}, "structure": {"cell": {"a": 6.327}, "sites": [["Mg", "4a", 0, 0, 0], ["Pd", "4c", 0.25, 0.25, 0.25], ["Ag", "4d", 0.75, 0.75, 0.75], ["Ga", "4b", 0.5, 0.5, 0.5]], "relaxed_in": "r²SCAN", "starting_structure": "a calculated one from the Open Quantum Materials Database"}, "ground_state": {"method": "r²SCAN", "program": "our DFT code", "energy_above_hull_meV_per_atom": 40, "magnetic_order": "none"}, "notes_on_the_results": {"notes": ["Within 1.5 eV of the Fermi level the density of states, per eV and atom and averaged over about 0.1 eV, is highest (0.45) at −1.25 eV. It stays above half of that from −1.88 to +0.93 eV, which reaches beyond those 1.5 eV. Within 1.5 eV of the Fermi level it is lowest (0.18) at the upper end of that range."]}, "run_times": {"this_property": ["Our DFT code, r²SCAN single point with density of states (4 atoms, 10×10×10 k-mesh, 18×18×18 k-mesh for the density of states): 19 s on 4 vCPUs (AMD EPYC)."]}}